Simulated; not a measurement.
{"formula": "Zr2RuPt5", "space_group": "Pbam", "property": "relaxed structure and formation energy", "method": {"name": "r²SCAN", "program": "our DFT code", "known_error": "On alloys and other crystals with few anions or none in our tests, it missed measured formation enthalpies by 0.05 eV per atom and volumes by 1.5% on average. Its competing phases and elements may have used any of our builds. Put on one zero, their energies agreed within 0.13 meV per atom in nine of ten, but about one magnetic run in fifty ended in another state."}, "notes": ["A learned potential took the relaxation's first steps, and DFT finished it. No distortion of lower symmetry was looked for, except any that an order of spins or orbitals brings, so the crystal may be unstable against one.", "The values with spin–orbit coupling rest on a further run, with no atom moved. All the others leave it out. In our tests on six compounds, our DFT code and VASP differed by 0.01 eV per atom on average in the coupling's effect on the formation energy.", "The hull is built from a list of measured and predicted phases of these elements, in the same method. Most of those were relaxed by a learned potential and then loosely by DFT, which in a few left the potential's cell as it was.", "In our tests the cohesive energies of 22 transition metals missed by 0.4 eV per atom on average, and a compound carries its elements' errors in proportion.", "The states at the Fermi level are averaged over about 0.1 eV.", "A label such as Pt1 counts that element's sites, in the structure's order.", "The formation energy is relative to ω-Zr (lower in r²SCAN than its usual form), hcp Ru and fcc Pt.", "Our list of phases has no other structure of this formula, so none was compared."], "values": {"formation_energy_eV_per_atom": -0.986, "energy_above_hull_meV_per_atom": 6, "cohesive_energy_eV_per_atom": 6.75, "band_gap_eV": 0.0, "states_at_fermi_level_per_eV_per_atom": 0.58, "unenhanced_sommerfeld_coefficient_mJ_per_K2_per_mol_of_atoms": 1.37, "density_g_per_cm3": 16.31, "volume_Å3_per_atom": 16.02, "magnetic_order": "none", "formation_energy_with_spin_orbit_eV_per_atom": -0.965, "band_gap_with_spin_orbit_eV": 0.0, "states_at_fermi_level_with_spin_orbit_per_eV_per_atom": 0.59, "dimensions_of_bonding": 3, "is_polar": false, "nearest_neighbours_Å": {"Zr–Ru": 2.77, "Zr–Pt": 2.78, "Pt–Pt": 2.81}, "neighbours": {"Zr": "2 Ru at 2.77 Å and 10 Pt at 2.78 to 2.90 Å [cuboctahedron]", "Ru": "4 Zr at 2.77 Å and 8 Pt (4 at 2.82, 2 at 2.83 and 2 at 2.84 Å) [cuboctahedron]", "Pt1": "6 Pt (4 at 2.81 and 2 at 2.85 Å), 4 Zr at 2.84 Å and 2 Ru at 2.84 Å [cuboctahedron]", "Pt2": "4 Zr at 2.78 to 2.90 Å, 6 Pt (4 at 2.81 and 2 at 2.85 Å) and 2 Ru at 2.82 Å [cuboctahedron]", "Pt3": "7 Pt (2 at 2.81, 2 at 2.84 and 3 at 2.85 Å), 4 Zr (2 at 2.83 and 2 at 2.86 Å) and 1 Ru at 2.83 Å [cuboctahedron]"}, "shortest_distances_of_other_pairs_Å": {"Zr–Zr": 3.87, "Ru–Ru": 3.97}, "lowest_mixture_of_other_formulas": [{"formula": "ZrPt3", "space_group": "P6_3/mmc", "share_of_atoms": 0.833, "formation_energy_eV_per_atom": -1.119, "structure_is_from": "the Materials Project"}, {"formula": "ZrRu", "space_group": "Pm-3m", "share_of_atoms": 0.083, "formation_energy_eV_per_atom": -0.72, "structure_is_from": "the Materials Project"}, {"formula": "Ru", "share_of_atoms": 0.083}], "energy_above_that_mixture_meV_per_atom": 6}, "structure": {"cell": {"a": 5.681, "b": 11.371, "c": 3.969}, "sites": [["Zr", "4g", 0.2387, 0.1212, 0], ["Ru", "2b", 0, 0, 0.5], ["Pt", "2d", 0, 0.5, 0.5], ["Pt", "4g", 0.2476, 0.3764, 0], ["Pt", "4h", 0.0072, 0.7508, 0.5]], "relaxed_in": "r²SCAN", "before_relaxation": {"source": "a guess, made by putting other elements into another crystal's structure, and relaxing or resizing it with learned potentials", "space_group": "Pbam", "cell": {"a": 5.679, "b": 11.367, "c": 3.979}, "sites": [["Zr", "4g", 0.241, 0.1217, 0], ["Ru", "2b", 0, 0, 0.5], ["Pt", "2d", 0, 0.5, 0.5], ["Pt", "4g", 0.2491, 0.3766, 0], ["Pt", "4h", 0.0043, 0.752, 0.5]]}}, "notes_on_the_results": {"notes": ["The relaxed crystal is itself among the listed phases, one built by analogy with a form of Zr₂RhPt₅.", "No lower state came from starting with parallel or opposed spins."]}, "run_times": {"relaxation_and_ground_state": ["The learned potential PET-MAD, first guess at the structure, which DFT may not use (16 atoms): 17 s on 4 vCPUs (AMD EPYC).", "Our DFT code, r²SCAN single point, 4 runs (16 atoms): from 19 s (150 k-points, light settings) to 41 s (32 k-points, spin-polarised) on 4 vCPUs (Intel Xeon), summing to 2.1 min.", "Our DFT code, r²SCAN single point, 9 runs: from 8 s (16 atoms, 324 k-points) to 44 s (32 atoms, 81 k-points, spin-polarised, light settings) on 16 vCPUs, summing to 2.9 min.", "Our DFT code, r²SCAN relaxation, 2 runs (16 atoms): 14 s (160 k-points, 4 steps) and 14 s (324 k-points, 3 steps) on 16 vCPUs (AMD EPYC).", "Our DFT code, r²SCAN single point with band energies (16 atoms, 180 k-points, bands at 153 k-points): 34 s on 16 vCPUs (Intel Xeon).", "Our DFT code, r²SCAN single point with density of states (16 atoms, 72 k-points, 576-point k-mesh for the density of states): 17 s on 16 vCPUs (Intel Xeon).", "Our DFT code, r²SCAN+SOC single point with density of states (16 atoms, 72 k-points, 576-point k-mesh for the density of states): 34 s on 16 vCPUs (AMD EPYC).", "Together these used 86 vCPU-minutes."]}}